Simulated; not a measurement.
{"property": "capture of carriers at a defect's level", "host": "wurtzite AlN", "formula": "AlN", "space_group": "P6_3mc", "defect": "Si on a site of N", "symbol": "Si_N", "level": "(+4/+3)", "series": ["Capture at the levels of Si_N in wurtzite AlN", "Capture at the (+4/+3) level of Si_N in wurtzite AlN, alone and with a neighbouring defect", "Capture at the (+4/+3) level of defects on a site of N in wurtzite AlN", "Capture at the (+4/+3) level of Si on an anion's site, in several hosts"], "method": "Every value is calculated by DFT, and not measured, in our plane-wave PAW DFT code. Each is under its method's name: the screened hybrid HSE06; DD-r²SCAN, which is r²SCAN with a share of 1/ε∞ = 0.236 of unscreened exact exchange; the middle-range hybrid HISS; or plain r²SCAN, whose gap is too narrow. The cell has 160 sites, on r²SCAN's lattice, with one mean-value k-point and smooth cutoffs centred on 480 eV (HSE06 and HISS) and 510 eV (DD-r²SCAN and r²SCAN). Each charge's start came from a search of many sites, shapes and spins in r²SCAN and HSE06. HSE06 relaxed those starts. To find two states that a downhill path joins, one charge's structure is then given the other charge and relaxed. Each method relaxed both states at those spins, and followed each along the line through the minima, with closed shells kept unpolarised. Lower electronic states were searched for at both minima's structures, and not at the other points. The points take a looser SCF tolerance than the default, which moved a test's energy by under 0.2 meV. Where the carrier leaves its orbital on the defect, the difference of the two curves is extended as a straight line. Levels have Kumagai and Oba's correction (Phys. Rev. B 89, 195205), and count from that method's own band edges. The ions beyond the cell are added, as a second vibration that a point charge displaces, to the relaxation energies, Huang–Rhys factors, light, barriers and cross-sections. Cross-sections follow Alkauskas, Yan and Van de Walle (Phys. Rev. B 90, 075202), on each method's anharmonic curves. All take HSE06's electron–phonon coupling with the bands within 26 meV of the edge, uncorrected for the cell's charge, and a point charge's Sommerfeld factor at HSE06's harmonic mean mass. That analysis is by our own code. There is no spin–orbit coupling, dispersion term, vibrational entropy or narrowing of the gap by vibrations.", "lab_check": {"result": "This kind missed most of the marks that were set before it was compared with measurements. Only its levels passed. The figures are HSE06's, mostly for Si, Ge and GaN, and no gate oxide or silicon nitride was checked.", "levels": "Passed in HSE06 and DD-r²SCAN, and missed in the other two. 55 of 57 were found, and missed by 0.13 eV on average (10% of the gap), and by up to 0.67. DD-r²SCAN's missed by 0.13, HISS's by 0.18 and r²SCAN's by 0.28. Differences within a host missed by 0.14 eV, which is 90% of their mean size, though those over 0.2 eV had the right sign in 93% of pairs. The only three in oxides (Ga₂O₃ and ZnO) were all about 0.4 eV too shallow (34 to 71% of their depth). HSE06's gaps of GaN and AlN are 8% too narrow, and the other hybrids' 5 to 16% too wide. Oxides' gaps may be further off.", "relaxation_energies": "Missed. 20 were too large by 0.17 eV on average (53% of the measured mean), as an offset and not a factor, and the other hybrids' were larger still. In GaN about 0.07 eV of that comes from how the measured ones are defined. Changes within a host were good to 28%, and those over 0.1 eV had the right sign in 96% of pairs. Ten phonon energies were 37% too low, largely as they leave out the ions beyond the cell.", "light": "Missed. All 16 energies were too low, by 0.45 eV on average (17%; DD-r²SCAN's missed by 12% and HISS's by 11%) and by up to 1.3 in ZnO, though changes over 0.2 eV within a host all had the right sign. Ten widths in GaN were within 11% on average, but their order was unreliable.", "cross_sections": "Missed badly. 30 of 44 got a value. The 16 that release under three times their relaxation energy were off by a median factor of 10, and by up to 10⁵. The other 14 were off by a median factor of about 6,000, and by up to 10¹⁰ or more, nearly all too low, as were all 7 at attractive centres.", "barriers": "Missed. The cross-sections' own had a value for only 11, which missed by 0.02 eV on average, or as much as their size. Of the 16 classical barriers on the curves, 8 were under 0.1 eV, and the rest were 0.12 to 2.3 eV. So a high barrier or a small cross-section here doesn't show that the real capture is slow."}, "known_error": "A random sample, of 69 levels of 25 defects, was repeated in HSE06 in a cell about twice as large, at one k-point. In gaps over 2 eV the levels moved by 0.3% of the gap on average, the relaxation energies by 1.5% of their mean and the barriers by 5% of theirs. In narrower gaps those were 1.3%, 7% and 27%, the last mostly in a few cases. Cross-sections typically moved under twofold, but at worst by over 10⁵ (in Ge). By the later, fuller set of those repeats, about one in nine distances between the minima, and one in seven Huang–Rhys factors, moved by 10% or more. Searching 26 crossings in all coordinates changed their barriers by about 20% of their mean, and lowered 5 by over 0.1 eV. In a small cell, VASP's HSE06 repeated 172 sums of the two relaxation energies to 0.3% of their mean in the wider gaps, and to 0.5% in the narrower. In one more it ended in another electronic state, and was 55% higher. A barrier that rests on an extended curve is rough. Searching 47 defects again, with three times the random moves, found a state that was over 0.1 eV lower at 5 of their 154 stable charges (3%), all in oxides.", "definitions": "Q is the mass-weighted distance along the straight line from the higher charge's minimum (x = 0) to the lower's (x = 1). A charge's relaxation energy is its energy at the other's structure above its own minimum. Its phonon energy is from the cell's curvature along Q about that minimum, and its Huang–Rhys factor counts the phonons in its relaxation. A barrier on the curves is the least classical energy at which the two states meet, with the carrier at its band's edge. Tunnelling or a crossing off the line can make a real activation energy far lower, and a repulsive centre's field adds to it. Marcus's is (released − λ)²/4λ, for the mean relaxation energy λ, where the two are within twofold. A capture is inverted if it releases more than the final charge's relaxation energy. Light's energies are vertical ones, between the level and that band's edge. They're given where they lie in the gap and both charges keep the carrier on the defect, and don't show that it glows. A width is at half height, for a Gaussian. It takes one vibration along the line for all those in the cell, and so is narrower than they would give wherever soft and stiff ones both take part. A cross-section is for direct capture by many phonons alone, into one final structure, and is the coefficient over √(3kT/m), with the density-of-states mass. It leaves out capture through excited or hydrogen-like states, other vibrations, Auger capture and light, so a real one can be far larger. The carrier is taken to be in its band, though many oxides trap holes by themselves. A host's atom between the sites, with an empty site beside it, has sometimes just swung aside by about 1 Å, with its bonds whole. A small v is a vacancy.", "notes_with_values_in_HSE06_unless_they_name_another_method": ["Some of these results are doubtful; see the notes after them."], "band_gap_eV": {"HSE06": 5.59, "DD-r²SCAN": 6.65, "HISS": 6.62, "r²SCAN": 4.91}, "level_above_valence_band_eV": {"HSE06": 1.11, "DD-r²SCAN": 1.52, "HISS": 1.55, "r²SCAN": 0.43}, "distance_between_the_minima_u½Å": {"HSE06": 4.66, "DD-r²SCAN": 4.69, "HISS": 4.71, "r²SCAN": 4.63}, "longest_move_of_an_atom_Å": {"HSE06": 0.71, "DD-r²SCAN": 0.73, "HISS": 0.73, "r²SCAN": 0.71}, "part_of_each_relaxation_energy_from_ions_beyond_the_cell_eV": 0.2, "states": [{"charge": 4, "net_spin_μB": 1, "structure_in_HSE06": "One Si lies between the sites, with 2 N at 1.78 to 1.92 Å and 4 Al at 2.29 to 2.56 Å. A 4-fold site of N is empty, 1.20 Å from the Si. Of the host's other atoms, these have drawn together: Al–N from 3.08 to 2.21 Å, Al–Al from 3.07 to 2.55 Å, Al–Al from 3.07 to 2.53 Å and Al–N from 3.08 to 1.99 Å. Of the host's other atoms, these have drawn apart: Al–N from 1.90 to 2.94 Å.", "relaxation_energy_eV": {"HSE06": 1.27, "DD-r²SCAN": 1.33, "HISS": 1.45, "r²SCAN": 1.07}, "phonon_energy_meV": {"HSE06": 43, "DD-r²SCAN": 44, "HISS": 46, "r²SCAN": 41}, "Huang_Rhys_factor": {"HSE06": 27.0, "DD-r²SCAN": 27.0, "HISS": 29.0, "r²SCAN": 23.0}}, {"charge": 3, "net_spin_μB": 2, "structure_in_HSE06": "One Al lies between the sites, with 4 N at 1.85 to 1.94 Å, 1 Si at 2.43 Å and 2 Al at 2.52 Å. One Si lies 0.70 Å from a 4-fold site of N, with 1 N at 1.82 Å and 4 Al at 2.34 to 2.52 Å. A 4-fold site of Al is empty, 1.05 Å from the Al and 1.40 Å from the Si. Those two atoms are 2.43 Å apart. Of the host's other atoms, these have drawn together: Al–N from 3.08 to 2.16 Å. Of the host's other atoms, these have drawn apart: Al–N from 1.90 to 3.13 Å.", "relaxation_energy_eV": {"HSE06": 1.98, "DD-r²SCAN": 2.1, "HISS": 2.17, "r²SCAN": 1.99}, "phonon_energy_meV": {"HSE06": 34, "DD-r²SCAN": 35, "HISS": 36, "r²SCAN": 34}, "Huang_Rhys_factor": {"HSE06": 54.0, "DD-r²SCAN": 55.0, "HISS": 56.0, "r²SCAN": 54.0}}], "electron_capture": {"reaction": "Si_N(+4) + e⁻ → Si_N(+3)", "centre": "attractive", "energy_released_eV": {"HSE06": 4.48, "DD-r²SCAN": 5.13, "HISS": 5.07, "r²SCAN": 4.47}, "barrier_rests_on_an_extended_curve_in": "DD-r²SCAN", "barrier_on_the_curves_eV": {"HSE06": "not found, as too few points count", "DD-r²SCAN": "over 2.5", "HISS": "not found, as too few points count", "r²SCAN": "not found, as too few points count"}, "Marcus's_barrier_eV": {"HSE06": 1.25, "DD-r²SCAN": 1.7, "HISS": 1.46, "r²SCAN": 1.42}, "emitted_light_eV": {"HSE06": 2.5, "DD-r²SCAN": 3.03, "HISS": 2.89, "r²SCAN": 2.48}, "its_width_at_0_K_eV": {"HSE06": 0.47, "DD-r²SCAN": 0.47, "HISS": 0.47, "r²SCAN": 0.48}, "absorbed_light_that_frees_the_carrier_eV": {"DD-r²SCAN": 6.46, "HISS": 6.52}, "doubts_on_the_cross_section": "An attractive centre often captures much faster through its hydrogen-like states.", "direct_multiphonon_cross_section_at_300_K_cm²": {"DD-r²SCAN": "under 1e-24"}, "in_HSE06": {"coupling_eV_per_u½Å": 0.02, "coupling_taken_at": "Si_N(+3)", "Sommerfeld_factor_at_300_K": 43.0}}, "hole_capture": {"reaction": "Si_N(+3) + h⁺ → Si_N(+4)", "centre": "repulsive", "energy_released_eV": {"HSE06": 1.11, "DD-r²SCAN": 1.52, "HISS": 1.55, "r²SCAN": 0.43}, "barrier_rests_on_an_extended_curve_in": "DD-r²SCAN and HISS", "barrier_on_the_curves_eV": {"HSE06": 0.02, "DD-r²SCAN": 0.02, "HISS": 0.01}, "Marcus's_barrier_eV": {"HSE06": 0.04, "DD-r²SCAN": 0.01, "HISS": 0.01, "r²SCAN": 0.2}, "emitted_light_eV": {"DD-r²SCAN": 0.19, "HISS": 0.1}, "absorbed_light_that_frees_the_carrier_eV": {"HSE06": 3.09, "DD-r²SCAN": 3.62, "HISS": 3.72, "r²SCAN": 2.42}, "doubts_on_the_cross_section": "A point charge overstates the repulsion of so heavy or weakly screened a carrier.", "direct_multiphonon_cross_section_at_300_K_cm²": {"HSE06": 4.1e-22, "DD-r²SCAN": 2.8e-22, "HISS": 4.2e-22, "r²SCAN": "under 1e-24"}, "its_range_among_the_hybrids_in_decades": 0.2, "in_HSE06": {"coupling_eV_per_u½Å": 0.014, "coupling_taken_at": "Si_N(+4)", "Sommerfeld_factor_at_300_K": 3.2e-08, "coefficient_at_300_K_cm³_per_s": 3.8e-15, "cross_section_cm²": {"150 K": 2.6e-24, "450 K": 4.2e-21}, "its_activation_energy_near_300_K_eV": 0.16}}, "agreement_between_methods": {"the_level_lies": {"in the gap's lower half": "HSE06, DD-r²SCAN, HISS and r²SCAN"}, "the_electron's_capture_is": {"inverted": "HSE06, DD-r²SCAN, HISS and r²SCAN"}, "the_hole's_capture_is": {"not inverted": "HSE06 and r²SCAN", "inverted": "DD-r²SCAN and HISS"}, "range_of_λ_among_the_hybrids_as_percent_of_its_mean": 11}, "atoms_in_HSE06": {"orbital_that_takes_the_carrier": "By Löwdin's projections at x = 0.5 and one k-point, which can make like atoms differ, it has 44% on Si1 (mostly p), 12% on Al1 (mostly p) and 12% on N2 (mostly p), and 2% on the half of the atoms that is furthest from the defect.", "bonds_and_near_distances_that_change_most_Å_from_+4_to_+3": ["N2–Si1 1.919 → 2.924", "Al1–Si1 3.168 → 2.517", "Al5–Si1 2.562 → 3.035", "N2–Al6 2.144 → 1.881", "Al5–N2 2.023 → 1.893", "Al4–Si1 2.560 → 2.430"], "columns": "atom | place at x = 0, in Å from the defect's middle | move to x = 1, in Å | moments at x = 0 and 1, in μB | Bader charges likewise", "nearest_atoms": ["Si1 | -0.53 0.01 -0.28 | 0.69 0.18 0.01 | 0.39 0.82 | 0.73 -0.13", "N1 | -0.90 0.78 -1.84 | 0.10 -0.03 0.13 | 0.03 0.05 | -2.47 -2.45", "N2 | -2.36 0.00 0.27 | -0.32 0.01 0.08 | 0.04 0.07 | -2.47 -2.45", "Al1 | 2.22 1.01 0.94 | 0.01 0.01 -0.03 | 0.02 0.13 | 2.40 2.41", "Al2 | 0.51 -2.01 0.90 | -0.02 0.01 0.01 | 0.05 0.13 | 2.42 2.41", "Al3 | -1.46 1.38 1.29 | 0.01 -0.24 -0.15 | 0.11 0.16 | 2.41 2.41", "Al4 | 0.59 -0.05 -2.58 | 0.00 0.00 -0.07 | 0.02 0.04 | 2.48 2.47", "Al5 | -2.64 -0.04 -1.73 | 0.05 0.00 0.19 | 0.01 0.02 | 2.48 2.49", "N3 | -1.05 -2.75 0.25 | -0.02 0.03 0.00 | 0.07 0.06 | -2.45 -2.46", "N4 | 2.04 2.69 0.26 | 0.03 0.04 0.00 | 0.01 0.06 | -2.47 -2.46", "Al6 | -4.20 0.92 0.87 | -0.04 -0.02 0.03 | 0.01 0.01 | 2.47 2.48"]}, "curves_in_HSE06": {"columns": "x | Q in u½Å | the cell's energy in eV above its own minimum, of Si_N(+4) | of Si_N(+3). Brackets mark a point that the curve leaves out, as one charge's electrons are changing their state there or before it, and a dash one that wasn't obtained.", "points": ["-0.48 | -2.25 | 2.683 | –", "-0.39 | -1.83 | 1.462 | (3.853)", "-0.29 | -1.34 | 0.623 | (2.929)", "-0.23 | -1.07 | 0.354 | (2.597)", "0.00 | 0.00 | 0.000 | 1.782", "0.17 | 0.78 | 0.087 | 1.350", "0.33 | 1.55 | 0.262 | 0.950", "0.50 | 2.33 | 0.455 | 0.586", "0.67 | 3.10 | 0.649 | 0.284", "0.83 | 3.88 | 0.849 | 0.077", "1.00 | 4.66 | 1.072 | 0.000", "1.23 | 5.72 | (1.415) | 0.177", "1.41 | 6.58 | – | 0.631", "1.60 | 7.43 | – | 1.431", "1.78 | 8.27 | – | 2.635"]}, "host_crystal": {"primitive_cell_Å": ["3.1071 0.0000 0.0000", "-1.5536 2.6908 0.0000", "0.0000 0.0000 4.9789"], "supercell_matrix": [[-4, 0, 0], [1, -2, 2], [2, 5, 0]], "nearest_image_Å": 12.4, "means_over_directions_in_r²SCAN": {"optical_permittivity": 4.24, "static_permittivity": 8.23, "mean_longitudinal_optical_phonon_meV": 113}, "masses_of_one_band_and_valley_in_HSE06": {"electron": {"density_of_states": 0.3, "harmonic_mean": 0.3}, "hole": {"density_of_states": 1.6, "harmonic_mean": 0.64}}}, "notes_on_the_results": {"notes_with_values_in_HSE06_unless_they_name_another_method": ["In Si_N(+4), Si has left its site.", "Si_N(+4) is never the lowest charge (a negative U), by at least 0.50 eV: +5 and +2 are equal at 1.52 eV from the valence band's edge.", "Si_N(+3) is never the lowest charge (a negative U), by at least 0.10 eV: +5 and +2 are equal at 1.52 eV from the valence band's edge.", "At the other charge's structure Si_N(+3) has a lower electronic state than the one whose values are given: by 0.78 eV in r²SCAN (net spin 0 μB).", "In HSE06, DD-r²SCAN, HISS and r²SCAN the charge correction of Si_N(+4) is large or fits poorly, so the level is less sure.", "In HSE06, DD-r²SCAN, HISS and r²SCAN an atom moves by over 0.6 Å, so one straight vibration describes the change only roughly."]}, "run_times": ["HSE06 relaxation and search for lower electronic states in our DFT code, 3 runs (160 atoms): 17 to 22 s each on one H100.", "HSE06 in our DFT code: both charges' relaxations, the points of both curves, and the searches for lower electronic states (160 atoms): 142 s on one H100.", "HSE06 relaxation of the perfect supercell, and band edges in the primitive cell, in our DFT code (160 atoms): 16 s on one H200.", "HSE06 electron–phonon couplings with the band edges in our DFT code (160 atoms): 99 s on one H100.", "DD-r²SCAN in our DFT code: both charges' relaxations, the points of both curves, and the searches for lower electronic states (160 atoms): 187 s on one H100.", "DD-r²SCAN relaxation of the perfect supercell, and band edges in the primitive cell, in our DFT code (160 atoms): 17 s on one H200.", "HISS in our DFT code: both charges' relaxations, the points of both curves, and the searches for lower electronic states (160 atoms): 231 s on one H100.", "HISS relaxation of the perfect supercell, and band edges in the primitive cell, in our DFT code (160 atoms): 34 s on one H200.", "r²SCAN in our DFT code: both charges' relaxations, the points of both curves, and the searches for lower electronic states (160 atoms): 790 s on 32 vCPUs (AMD EPYC 9755).", "r²SCAN relaxation of the perfect supercell, and band edges in the primitive cell, in our DFT code (160 atoms): 12 s on one H200."]}